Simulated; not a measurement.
{"formula": "GeO2", "space_group": "P4_2/mnm", "property": "a dopant's or impurity's charge states, levels and formation energy", "of": {"defect": "interstitial Ni"}, "series": ["Guests between the atoms in GeO2 (P4_2/mnm)", "Ni between the atoms in different crystals"], "results": {"r²SCAN": {"method": {"name": "r²SCAN supercell at one k-point, searched from several starting structures in PBEsol, corrected for its size, and set against HSE06's band edges", "program": "VASP 6.6.1 for the supercells and the alignment of the band edges, and our DFT code for the host's permittivities, gap in HSE06 and competing phases, with our own scripts for the search, the relaxations and the size correction", "known_error": "As it's run here, against 10 measured levels of interstitials (all in Si or Ge), this method was 0.08 eV off on average, or 7% of the gap (18% at worst), where guessing mid-gap is 27% off. Any that it didn't find in the gap (2) count as at its edge. That passed our mark. The tests of the method as it's run here weren't blind: the calculation, and our rules for which values count, were refined after results on those cases had been seen, though nothing was fitted to them. Formation energies were checked only for 8 interstitial 3d metals in Si, and were 0.43 eV (16%) from measured ones on average, and mostly too low.", "formation_energies": "They are VASP's, and aren't shifted to our DFT code's, since no repeat in that code gave one. Only one of the host's elements is set by our DFT code's formation energy of the host. VASP's PAW files here are lighter, and on 247 binary compounds such files' formation energies differed from our DFT code's by 2% on average, but by up to 0.6 eV an ion in oxides."}, "values": {"stable_charges": null, "transition_levels": null, "formation_energy_with_fermi_level_at_valence_band_top_eV": null, "formation_energy_with_fermi_level_in_mid_gap_eV": null}}, "HSE06": {"method": {"name": "HSE06 supercell at one k-point, with the atoms relaxed from where r²SCAN left them after a search in PBEsol, and also from where the other hybrid did, and corrected for its size", "program": "Our DFT code, after the semilocal runs in VASP 6.6.1, with our own scripts for the search, the relaxations and the size correction", "known_error": "As it's run here, against 9 measured levels of interstitials (all in Si or Ge), this method was 0.13 eV off on average, or 12% of the gap (28% at worst), where guessing mid-gap is 26% off. Any that it didn't find in the gap (2) count as at its edge. That missed our pass mark, since it lacked over a fifth of the levels. It gave no value for 1 more. The tests of the method as it's run here weren't blind: the calculation, and our rules for which values count, were refined after results on those cases had been seen, though nothing was fitted to them."}, "values": {"stable_charges": null, "transition_levels": null}}, "DD-RSH-CAM": {"method": {"name": "DD-RSH-CAM supercell at one k-point, with the atoms relaxed from where r²SCAN left them after a search in PBEsol, and also from where the other hybrid did, and corrected for its size", "program": "Our DFT code, after the semilocal runs in VASP 6.6.1, with our own scripts for the search, the relaxations and the size correction", "known_error": "As it's run here, against 9 measured levels of interstitials (all in Si or Ge), this method was 0.23 eV off on average, or 20% of the gap (54% at worst), and mostly too high, where guessing mid-gap is 26% off. Any that it didn't find in the gap (2) count as at its edge. That missed our pass mark, since it lacked over a fifth of the levels. It gave no value for 1 more. The tests of the method as it's run here weren't blind: the calculation, and our rules for which values count, were refined after results on those cases had been seen, though nothing was fitted to them."}, "values": {"stable_charges": null, "transition_levels": null}}}, "explaining_quantities": {"about": "These are for the first supercell, and the charges that came out stable, except those whose energy is only an estimate. Each functional relaxes from the last one's structure, and stops once it's predicted to gain under 8 meV more (16 in r²SCAN, after its first step), so distances may be a few hundredths of an Å off its own minimum, or still the last one's. One k-point can split bonds that should be equal, by as much as 6% for a soft centre in a narrow gap, and so a splitting of that size doesn't show a real distortion. A guest's move off its site may be false too. Orbitals are Kohn–Sham ones at the supercell's one k-point, which misses the band edges, and count from that functional's own valence-band top with no correction for the cell's charge, so they aren't transition levels. The nearest atoms needn't all be bonded.", "host_band_edges_on_r²SCAN's_structure_with_the_mean_potentials_aligned": {"r²SCAN": {"valence_band_top_eV": 0.0, "conduction_band_bottom_eV": 2.48}, "HSE06": {"valence_band_top_eV": -0.94, "conduction_band_bottom_eV": 2.82}}, "r²SCAN": {"moments_and_shares": "within VASP's atomic spheres", "by_charge": {"+3": {"is_settled": false, "nearest_atoms_Å": {"O": [1.77, 1.77, 1.99, 1.99, 1.99, 1.99]}, "largest_move_of_a_host_atom_Å": 0.3, "the_cell's_moment_μB": 1, "moment_on_the_guest_μB": 0.81, "highest_filled_orbital": {"eV": -0.3, "percent_on_the_guest": 0}, "lowest_empty_orbital": {"percent_on_the_guest": 54}}, "+2": {"is_settled": false, "nearest_atoms_Å": {"O": [1.86, 1.86, 2.04, 2.04, 2.05, 2.05]}, "largest_move_of_a_host_atom_Å": 0.26, "the_cell's_moment_μB": 2, "moment_on_the_guest_μB": 1.56, "highest_filled_orbital": {"eV": 0.58, "percent_on_the_guest": 51}, "lowest_empty_orbital": {"eV": 2.96, "percent_on_the_guest": 82}}, "+1": {"is_settled": false, "nearest_atoms_Å": {"O": [1.82, 1.89, 1.97, 2.16], "Ge": [2.2]}, "largest_move_of_a_host_atom_Å": 0.35, "the_cell's_moment_μB": 1, "moment_on_the_guest_μB": 0.91, "highest_filled_orbital": {"eV": 2.33, "percent_on_the_guest": 79}, "lowest_empty_orbital": {"eV": 3.43, "percent_on_the_guest": 9}}}}, "HSE06": {"moments_and_shares": "Hirshfeld's and Voronoi's, in our DFT code", "by_charge": {"+3": {"is_settled": false, "nearest_atoms_Å": {"O": [1.75, 1.75, 1.98, 1.98, 1.98, 1.98]}, "largest_move_of_a_host_atom_Å": 0.32, "the_cell's_moment_μB": 1, "moment_on_the_guest_μB": 0.83, "highest_filled_orbital": {"eV": -0.3, "percent_on_the_guest": 0}, "lowest_empty_orbital": {"eV": 2.5, "percent_on_the_guest": 51}}, "+2": {"is_settled": false, "nearest_atoms_Å": {"O": [1.85, 1.85, 2.05, 2.05, 2.05, 2.05]}, "largest_move_of_a_host_atom_Å": 0.28, "the_cell's_moment_μB": 2, "moment_on_the_guest_μB": 1.63, "highest_filled_orbital": {"eV": 0.31, "percent_on_the_guest": 33}, "lowest_empty_orbital": {"eV": 4.72, "percent_on_the_guest": 2}}, "+1": {"is_settled": false, "nearest_atoms_Å": {"O": [1.82, 1.89, 1.97, 2.19], "Ge": [2.22]}, "largest_move_of_a_host_atom_Å": 0.34, "the_cell's_moment_μB": 1, "moment_on_the_guest_μB": 0.92, "highest_filled_orbital": {"eV": 2.14, "percent_on_the_guest": 72}, "lowest_empty_orbital": {"eV": 4.8, "percent_on_the_guest": 2}}}}, "DD-RSH-CAM": {"moments_and_shares": "Hirshfeld's and Voronoi's, in our DFT code", "by_charge": {"+4": {"is_settled": false, "nearest_atoms_Å": {"O": [1.74, 1.75, 1.99, 1.99, 1.99, 1.99]}, "largest_move_of_a_host_atom_Å": 0.34, "the_cell's_moment_μB": 2, "moment_on_the_guest_μB": 1.0, "highest_filled_orbital": {"eV": -0.22, "percent_on_the_guest": 0}, "lowest_empty_orbital": {"eV": 3.47, "percent_on_the_guest": 0}}, "+3": {"is_settled": false, "nearest_atoms_Å": {"O": [1.74, 1.75, 1.98, 1.98, 1.98, 1.98]}, "largest_move_of_a_host_atom_Å": 0.33, "the_cell's_moment_μB": 1, "moment_on_the_guest_μB": 1.01, "highest_filled_orbital": {"eV": -0.3, "percent_on_the_guest": 0}, "lowest_empty_orbital": {"eV": 3.99, "percent_on_the_guest": 52}}, "+2": {"is_settled": false, "nearest_atoms_Å": {"O": [1.85, 1.85, 2.06, 2.06, 2.06, 2.06]}, "largest_move_of_a_host_atom_Å": 0.31, "the_cell's_moment_μB": 2, "moment_on_the_guest_μB": 1.76, "highest_filled_orbital": {"eV": -0.16, "percent_on_the_guest": 10}, "lowest_empty_orbital": {"eV": 6.28, "percent_on_the_guest": 1}}}}}, "structure": {"host": {"relaxed_in": "r²SCAN", "relaxed_by": "our DFT code", "cell": {"a": 4.412, "c": 2.87}, "sites": [["Ge", "2a", 0, 0, 0], ["O", "4f", 0.3061, 0.3061, 0]], "starting_structure": "a measured one from the Crystallography Open Database"}, "defect_in_r²SCAN": {"supercell_vectors_Å": [[0.0, 8.823, -5.74], [8.823, 0.0, -5.74], [-8.823, 0.0, -5.74]], "the_16_nearest_atoms_from_the_guest_by_charge_Å": {"+3, not settled": [["O", 0.97, -1.48, 0.0], ["O", -0.96, 1.48, 0.0], ["O", -1.27, -0.78, 1.32], ["O", 1.27, 0.78, -1.32], ["O", -1.27, -0.78, -1.32], ["O", 1.27, 0.78, 1.32], ["Ge", -2.51, -0.01, 0.0], ["Ge", 2.51, 0.01, 0.0], ["Ge", 0.01, -2.36, 1.48], ["Ge", 0.01, -2.36, -1.48], ["Ge", -0.01, 2.36, 1.48], ["Ge", -0.01, 2.36, -1.48], ["O", -0.87, -3.08, 0.0], ["O", 0.87, 3.08, 0.0], ["O", -0.84, 1.37, 2.84], ["O", 0.85, -1.37, 2.84]], "+2, not settled": [["O", -1.01, 1.56, 0.0], ["O", 1.02, -1.56, 0.0], ["O", -1.3, -0.81, 1.35], ["O", -1.3, -0.81, -1.35], ["O", 1.3, 0.81, 1.36], ["O", 1.3, 0.81, -1.36], ["Ge", -2.46, 0.0, 0.0], ["Ge", 2.46, 0.0, 0.0], ["Ge", 0.02, -2.34, 1.46], ["Ge", 0.02, -2.34, -1.46], ["Ge", -0.02, 2.34, 1.46], ["Ge", -0.02, 2.34, -1.46], ["O", -0.87, -3.08, 0.0], ["O", 0.87, 3.08, 0.0], ["O", -0.85, 1.37, -2.84], ["O", -0.85, 1.37, 2.84]], "+1, not settled": [["O", -0.78, 1.63, -0.25], ["O", 1.13, -1.5, -0.23], ["O", -1.15, -1.0, 1.25], ["O", 1.6, 0.85, 1.17], ["Ge", -2.18, -0.1, -0.29], ["O", -1.18, -0.99, -1.76], ["O", 1.51, 0.79, -1.62], ["Ge", 2.57, -0.02, -0.25], ["Ge", 0.22, 2.31, 1.21], ["Ge", 0.23, -2.38, 1.23], ["Ge", 0.21, 2.27, -1.7], ["Ge", 0.21, -2.32, -1.71], ["O", -0.63, 1.32, 2.59], ["O", 1.08, -1.4, 2.61], ["O", -2.86, 0.78, 1.19], ["O", -0.64, -3.13, -0.25]]}}}, "notes": {"on all the methods": ["Charges from +4 to 0 were calculated, in a supercell of 96 atoms whose images lie 10.5 Å apart. There, at one mean-value k-point, away from Γ, VASP relaxed 26 defect structures with PBEsol, and then, with r²SCAN, the best at each charge that the defect held. A relaxation stops, often at its first step in the second functional, once it is predicted to gain under 4 meV more in the first or 8 meV in the second (16 after its first step), and that gain is counted. One that runs out of steps may have up to 50 meV left. The size correction (after Kumagai and Oba) uses a static permittivity of 10.5 to 14.3 by axis.", "Only its likeliest places were calculated, so a lower one may have been missed.", "A guest that takes a host atom's site, and leaves that atom between the others, can count as this defect too, but the search often misses such forms. The values aren't compared with those of the two as separate defects, which may cost less.", "Only the nearest neighbours are listed, so longer bonds may be left out.", "Every value leaves out spin–orbit coupling, which in r²SCAN hardly changes the host's gap.", "The host was relaxed with its symmetry kept. On a coarser k-mesh that both codes took, VASP's gap with the supercell's PAW files differs from our DFT code's in HSE06 by −0.042 eV (−1.1%), and in DD-RSH-CAM by −0.134 eV (−2.6%). The conduction-band bottom is set by our DFT code's gap, so depths below it from VASP's cells would change by as much against VASP's own.", "DD-RSH-CAM's share of exact exchange comes from the electronic permittivity in r²SCAN, and wasn't made self-consistent. Fitted to the screening in the random-phase approximation on r²SCAN's bands, its inverse range is 1.53 Å⁻¹.", "The search can miss a lower structure. In the quickest 59 settled defects of a random sample, twelve further random starting structures at each charge that they held lowered the least energy at some Fermi level by over 0.1 eV in 8, in r²SCAN's first supercell, and by up to 1.3 eV (26% of that gap). This record's search had no such random structures.", "To scale any error here, 0.1 eV is 2.7% of this crystal's gap in HSE06. The tests and other runs of ours that the methods' notes cite mostly used earlier builds of the programs."], "on r²SCAN": ["The band edges are HSE06's, by our DFT code, 3.8 eV apart, with the top placed by VASP. Aligned by the mean electrostatic potential, HSE06's valence-band top lies 0.94 eV below r²SCAN's, and its conduction-band bottom 0.34 eV above r²SCAN's, whose gap is 2.48 eV with the supercell's settings. Unless it is said below, a deep level stays put while those edges move, so its depth changes by that edge's shift.", "The defect's levels aren't settled, since at a charge of +1 a run didn't finish or didn't settle.", "The study goes on without counting those runs of the defect, so none of the numbers below is settled. As the Fermi level rises through the gap, the defect's charge goes from +3 to +2, then +1, then 0. (+3/+2) lies 0.95 eV above the valence-band top and 2.81 eV below the conduction-band bottom. (+2/+1) lies 3.47 eV above the valence-band top and 0.29 eV below the conduction-band bottom. (+1/0) isn't settled: at a charge of 0, a further electron may well be held like the one before it, but this method can't show by how much. It isn't known whether the defect can turn negative.", "At a charge of +2, with two unpaired electrons and 79% of the atoms' spin on one Ni, it has 6 O at 1.86 to 2.05 Å. At a charge of +1, with one unpaired electron and 81% of the atoms' spin on one Ni, it has 4 O at 1.82 to 2.16 Å and 1 Ge at 2.20 Å. At a charge of +3, with one unpaired electron and 71% of the atoms' spin on one Ni, it has 6 O at 1.77 to 1.99 Å.", "Formation energy, not settled: 2.27 eV with the Fermi level in mid-gap (−2.44 eV at the valence-band top and 5.72 eV or less at the conduction-band bottom), under the conditions of growth that favour the defect most, with a chemical potential, counted from the element at 0 K, of −0.14 eV for Ni, in equilibrium with solid Ni₃Ge from the Materials Project and solid Ni₂GeO₄ from the Materials Project. Where the energy is below zero, the defect would form until it had moved the Fermi level.", "At a charge of +3 the defect can capture an electron from the conduction-band bottom, which frees 2.81 eV. Its luminescence isn't settled, since its levels aren't, so these numbers are only for information. The atoms then move, by 1.2 amu^½ Å in mass-weighted distance, and give 0.97 eV to phonons, so the emission peaks at 1.83 eV. Of that relaxation, 0.31 eV is the correction for the cell's size, mostly for the ions' polarisation beyond it. The motion and its forces are only those within the cell. By the forces that set off that motion, the phonons' mean energy is 85 meV, and so the Huang–Rhys factor is 12. That makes the band 0.68 eV wide at half its height in the cold, and 0.70 eV at 300 K. The two states' parabolas cross 0.86 eV up, which is the classical barrier to capture without light. Any error in HSE06's gap passes into these energies.", "At a charge of +1 at least one starting structure didn't settle, or moved atoms too far out for this cell, and is left out. Where Ni has a partly filled d or f shell, its levels are less sure, since r²SCAN misplaces such a shell. At a charge of +4 a state with two unpaired electrons lay lowest in PBEsol, but had some of its charge in a band. So the one that was kept, with no unpaired electrons, may be an excited state, and that charge more stable than it seems.", "These further numbers aren't settled. By r²SCAN's own states, at +4, +3, +2, +1 and 0, (+1/0) lies 0.25 eV inside the conduction band.", "The chemical potentials rest on energies at 0 K in r²SCAN, by our DFT code, of the elements, the host and any competing phases, each relaxed within its symmetry and searched for lower magnetic states in small cells. Those phases were picked from lists of known and predicted crystals by earlier calculations and learned potentials' estimates, so one may have been missed. Unmeasured cells that seem to be only the host with a little of the guest weren't counted."], "on HSE06": ["The defect's levels aren't settled, since at a charge of +1 a run didn't finish or didn't settle. The study goes on without counting those runs of the defect, so none of the numbers below is settled.", "Our DFT code then relaxed the perfect cell and seven of the defect's structures in HSE06, on the same lattice. The perfect cell's atoms moved by up to 0.01 Å, which gained 0.04 eV, and the defect's structures were given the same moves beforehand. The valence-band top and the gap of 3.78 eV are HSE06's by our DFT code for the crystal's own cell, whose atoms were relaxed likewise, but on a k-mesh and with its symmetry kept. That widened the gap by 0.02 eV.", "At each structure's end our DFT code searched for a lower electronic state, with the net spin free. The atoms were held in that search, so it can miss a state that is lower only once they have moved. For the states that count it found none more than 0.03 eV lower.", "At a charge of +4 the defect was also relaxed from the structure and spin that it has in DD-RSH-CAM, which gave no clearly lower state that it holds tightly.", "As the Fermi level rises through the gap, the defect's charge goes from +3 to +2, then +1, then 0. (+3/+2) lies 0.58 eV above the valence-band top and 3.20 eV below the conduction-band bottom. (+2/+1) lies 3.66 eV above the valence-band top and 0.12 eV below the conduction-band bottom. (+1/0) isn't settled: at a charge of 0, a further electron may well be held like the one before it, but this method can't show by how much. It isn't known whether the defect can turn negative.", "Counting from the valence-band top, the study from r²SCAN's energies, in HSE06's gap of 3.76 eV on r²SCAN's structure, has (+3/+2) at 0.95 eV; (+2/+1) at 3.47 eV; (+1/0) not settled.", "At a charge of +2, with two unpaired electrons and 81% of the atoms' spin on one Ni, it has 6 O at 1.85 to 2.05 Å. At a charge of +3, with one unpaired electron and 73% of the atoms' spin on one Ni, it has 6 O at 1.75 to 1.98 Å. At a charge of +1, with one unpaired electron and 85% of the atoms' spin on one Ni, it has 4 O at 1.82 to 2.19 Å and 1 Ge at 2.22 Å.", "The defect's own relaxation in HSE06 gained 0.09 eV at +4, 0.05 eV at +3, 0.05 eV at +2, 0.04 eV at +1 and 0.37 eV at 0.", "At a charge of +3 the defect can capture an electron from the conduction-band bottom, which frees 3.20 eV. Its luminescence isn't settled, since its levels aren't, so these numbers are only for information. The atoms then move, by 1.2 amu^½ Å in mass-weighted distance, and give 1.14 eV to phonons, so the emission peaks at 2.06 eV. Of that relaxation, 0.32 eV is the correction for the cell's size, mostly for the ions' polarisation beyond it. The motion and its forces are only those within the cell. By the forces that set off that motion, the phonons' mean energy is 87 meV, and so the Huang–Rhys factor is 13. That makes the band 0.74 eV wide at half its height in the cold, and 0.77 eV at 300 K. The two states' parabolas cross 0.93 eV up, which is the classical barrier to capture without light. Any error in HSE06's gap passes into these energies.", "At a charge of +1 at least one starting structure didn't settle, or moved atoms too far out for this cell, and is left out. Where Ni has a partly filled d or f shell, its levels are less sure, since its starting structures and spins come from semilocal functionals, and a hybrid too can misplace such a shell.", "These further numbers aren't settled. By HSE06's own states, at +4, +3, +2, +1 and 0, (+1/0) lies 0.38 eV inside the conduction band."], "on DD-RSH-CAM": ["The defect's levels aren't settled, since at a charge of +1 a run didn't finish or didn't settle. The study goes on without counting those runs of the defect, so none of the numbers below is settled.", "Our DFT code then relaxed the perfect cell and seven of the defect's structures in DD-RSH-CAM, on the same lattice. The perfect cell's atoms moved by up to 0.01 Å, which gained 0.12 eV, and the defect's structures were given the same moves beforehand. The valence-band top and the gap of 5.19 eV are DD-RSH-CAM's by our DFT code for the crystal's own cell, whose atoms were relaxed likewise, but on a k-mesh and with its symmetry kept. That widened the gap by 0.04 eV. DD-RSH-CAM's share of exact exchange falls from 100% at short range to 25% at long range, which is the inverse of the crystal's electronic permittivity, and is half way between at 0.3 Å.", "At each structure's end our DFT code searched for a lower electronic state, with the net spin free. The atoms were held in that search, so it can miss a state that is lower only once they have moved. At a charge of 0 the state that counts is that search's, with opposed moments and no net spin, and lies 0.11 eV below the state with no net spin from which the search began, which is part of its gain on relaxing.", "At a charge of 0 the defect was also relaxed from the structure and spin that it has in HSE06, which gave no clearly lower state that it holds tightly.", "As the Fermi level rises through the gap, the defect's charge goes from +4 to +3, then +2, then +1, then 0. (+4/+3) lies 0.68 eV above the valence-band top and 4.51 eV below the conduction-band bottom. (+3/+2) lies 0.70 eV above the valence-band top and 4.49 eV below the conduction-band bottom. (+2/+1) isn't settled: at a charge of +1, a state that holds its electron may be missing. (+1/0) isn't settled: at a charge of +1, a state that holds its electron may be missing. It isn't known whether the defect can turn negative.", "Counting from the valence-band top, the study from r²SCAN's energies, in HSE06's gap of 3.8 eV, has (+3/+2) at 0.95 eV; (+2/+1) at 3.47 eV; (+1/0) not settled. That puts (+3/+2) 2.81 eV and (+2/+1) 0.29 eV below HSE06's conduction-band bottom.", "At a charge of +2, with two unpaired electrons and 87% of the atoms' spin on one Ni, it has 6 O at 1.85 to 2.06 Å. At a charge of +3, with one unpaired electron and 79% of the atoms' spin on one Ni, it has 6 O at 1.74 to 1.98 Å. At a charge of +4, with two unpaired electrons and 82% of the atoms' spin on one Ni and one O, it has 6 O at 1.74 to 1.99 Å.", "The defect's own relaxation in DD-RSH-CAM gained 1.04 eV at +4, 0.16 eV at +3, 0.15 eV at +2, 0.33 eV at +1 and 1.26 eV at 0.", "At a charge of +3 the defect can capture an electron from the conduction-band bottom, which frees 4.49 eV. Its luminescence isn't settled, since its levels aren't, so these numbers are only for information. The atoms then move, by 1.3 amu^½ Å in mass-weighted distance, and give 1.22 eV to phonons, so the emission peaks at 3.27 eV. Of that relaxation, 0.33 eV is the correction for the cell's size, mostly for the ions' polarisation beyond it. The motion and its forces are only those within the cell. By the forces that set off that motion, the phonons' mean energy is 91 meV, and so the Huang–Rhys factor is 13. That makes the band 0.78 eV wide at half its height in the cold, and 0.81 eV at 300 K. The two states' parabolas cross 2.2 eV up, which is the classical barrier to capture without light. Any error in DD-RSH-CAM's gap passes into these energies.", "At a charge of +1 at least one starting structure didn't settle, or moved atoms too far out for this cell, and is left out. Where Ni has a partly filled d or f shell, its levels are less sure, since its starting structures and spins come from semilocal functionals, and a hybrid too can misplace such a shell.", "These further numbers aren't settled. By DD-RSH-CAM's own states, at +4, +3, +2, +1 and 0, (+2/+1) lies 0.39 eV inside the conduction band, and (+1/0) lies 0.69 eV inside the conduction band.", "No charge more positive than +4 was calculated, though it may reach one, so a level may be missing, and the formation energy too high."]}, "run_times": ["HSE06 single point, with a search for lower states, in our DFT code, 2 runs (96 to 97 atoms): 416 to 951 s each on 8 vCPUs (AMD EPYC, Intel Xeon).", "HSE06 relaxation, with a search for lower states, in our DFT code, 8 runs (96 to 97 atoms): 281 to 4,853 s each on 8 vCPUs (AMD EPYC, Intel Xeon).", "HSE06 band edges of the host in our DFT code (6 atoms): 5 s on 16 vCPUs (AMD EPYC).", "HSE06 relaxation of the host's own cell in our DFT code (6 atoms): 18 s on 8 vCPUs (AMD EPYC).", "HSE06 band edges of the host in our DFT code (6 atoms): 11 s on 8 vCPUs (AMD EPYC).", "DD-RSH-CAM single point, with a search for lower states, in our DFT code, 2 runs (96 to 97 atoms): 775 to 1,314 s each on 8 vCPUs (AMD EPYC, Intel Xeon).", "DD-RSH-CAM relaxation, with a search for lower states, in our DFT code, 8 runs (96 to 97 atoms): 439 to 12,335 s each on 8 vCPUs (AMD EPYC, Intel Xeon).", "DD-RSH-CAM band edges of the host in our DFT code (6 atoms): 8 s on 16 vCPUs (AMD EPYC).", "DD-RSH-CAM relaxation of the host's own cell in our DFT code (6 atoms): 23 s on 8 vCPUs (AMD EPYC).", "DD-RSH-CAM band edges of the host in our DFT code (6 atoms): 26 s on 8 vCPUs (AMD EPYC)."]}